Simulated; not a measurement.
{"formula": "C12H12HgN6O8", "space_group": "P-1", "property": "orbital make-up of the electronic states", "method": {"name": "r²SCAN+rVV10, with Löwdin's projections of the states", "program": "our DFT code", "known_error": "In our tests on 61 crystals, our DFT code and VASP agreed within 0.05 eV on a centre and 1 point on a share nine times in ten, but another choice of orbitals often changes a share by 10 to 60% of itself, and typically moves a centre by 0.1 eV, or by 0.3 for an early metal's d and 0.7 for a metal's p."}, "notes": ["Our DFT code projects the states on free atoms' orbitals, made orthogonal by Löwdin's method, and our own script averages over energy, so counts and shares are approximate.", "A shell's centre is the mean energy of the middle 80% of its filled states, over all its element's atoms, and its marks are the means around their 10% and 90% points. Its count includes its share of the bonds, so a formally empty shell has one too.", "Energies are from the valence-band top, and states are counted down to −12 eV, or −17 for Hg 5d. A shell may have gaps between its marks, so its centre is a mean and needn't be a level. Weight in a distant band can pull a mark far out, and the centre too.", "The shares of the highest filled and the lowest empty state are means over any states that are degenerate with them. Those within 0.3 eV can differ, since a flatter band nearby can outweigh that state.", "The rest of the states lies in shells that aren't named, such as most elements' outer s, or in no orbital, as between the atoms. Most metals' empty p shells aren't projected on, so their neighbours' counts and shares take in part of that weight.", "These states are calculated without spin–orbit coupling, which would split Hg 5d.", "The remaining notes are on the crystal's structure and ground state.", "In a crystal of molecules, the gap in r²SCAN+rVV10 was typically 35 to 45% narrower than by G₀W₀ in our tests."], "caution": "Some of these results are doubtful; see the notes after them.", "structure": {"cell": {"a": 6.455, "b": 9.558, "c": 13.491, "alpha": 74.13, "beta": 86.84, "gamma": 73.84}, "sites": [["Hg", "2i", 0.2285, 0.2464, 0.2256], ["C", "2i", 0.0174, 0.3011, 0.9042], ["C", "2i", 0.0885, 0.8394, 0.9025], ["C", "2i", 0.1183, 0.302, 0.9921], ["C", "2i", 0.1435, 0.7724, 0.085], ["C", "2i", 0.1963, 0.8443, 0.9871], ["C", "2i", 0.2039, 0.0701, 0.5644], ["C", "2i", 0.1972, 0.1933, 0.601], ["C", "2i", 0.2296, 0.0848, 0.4596], ["C", "2i", 0.2273, 0.3242, 0.5333], ["C", "2i", 0.2553, 0.3304, 0.4298], ["C", "2i", 0.2968, 0.4641, 0.3506], ["C", "2i", 0.2896, 0.3812, 0.9891], ["O", "2i", 0.181, 0.5255, 0.6893], ["O", "2i", 0.1873, 0.7413, 0.7105], ["O", "2i", 0.2522, 0.9434, 0.2725], ["O", "2i", 0.2644, 0.6952, 0.562], ["O", "2i", 0.3256, 0.4597, 0.2595], ["O", "2i", 0.3742, 0.3752, 0.072], ["O", "2i", 0.4757, 0.2135, 0.776], ["O", "2i", 0.475, 0.9793, 0.8006], ["N", "2i", 0.0643, 0.2329, 0.0866], ["N", "2i", 0.212, 0.6541, 0.6537], ["N", "2i", 0.252, 0.2127, 0.3943], ["N", "2i", 0.3059, 0.5832, 0.3809], ["N", "2i", 0.3454, 0.4559, 0.8992], ["N", "2i", 0.4341, 0.9162, 0.2318], ["H", "2i", 0.0607, 0.3578, 0.8283], ["H", "2i", 0.1258, 0.8929, 0.8247], ["H", "2i", 0.2278, 0.7715, 0.1524], ["H", "2i", 0.1717, 0.1877, 0.6819], ["H", "2i", 0.1888, 0.9637, 0.6147], ["H", "2i", 0.2309, -0.0064, 0.4263], ["H", "2i", 0.2281, 0.4186, 0.5631], ["H", "2i", 0.2866, 0.5916, 0.4545], ["H", "2i", 0.2799, 0.4636, 0.8303], ["H", "2i", 0.3528, 0.6667, 0.328], ["H", "2i", 0.32, 0.9036, 0.974], ["H", "2i", 0.4577, 0.513, 0.8988]], "relaxed_in": "r²SCAN+rVV10", "starting_structure": "a measured one from the Crystallography Open Database"}, "values": {"filled_shells": {"Hg 5d": {"electrons_per_atom": 9.9, "centre_eV": -4.92, "lower_mark_eV": -6.3, "upper_mark_eV": -2.9}, "C 2p": {"electrons_per_atom": 2.7, "centre_eV": -5.18, "lower_mark_eV": -10.2, "upper_mark_eV": -1.4}, "O 2p": {"electrons_per_atom": 4.6, "centre_eV": -3.05, "lower_mark_eV": -8.0, "upper_mark_eV": -0.4}, "N 2p": {"electrons_per_atom": 3.2, "centre_eV": -5.71, "lower_mark_eV": -9.6, "upper_mark_eV": -1.1}, "H 1s": {"electrons_per_atom": 0.6, "centre_eV": -6.43, "lower_mark_eV": -10.5, "upper_mark_eV": -3.4}}, "shares_within_0.3_eV_of_the_valence_band_top_percent": {"O 2p": 95, "N 2p": 1, "Hg 5d": 1, "C 2p": 1, "the rest": 1}, "shares_within_0.3_eV_of_the_conduction_band_bottom_percent": {"C 2p": 62, "N 2p": 26, "O 2p": 7, "the rest": 5}, "shares_of_the_highest_filled_state_percent": {"O 2p": 94, "N 2p": 2, "C 2p": 2, "Hg 5d": 1, "the rest": 1}, "shares_of_the_lowest_empty_state_percent": {"C 2p": 60, "N 2p": 26, "O 2p": 8, "the rest": 5}}, "ground_state": {"method": "r²SCAN+rVV10", "program": "our DFT code", "energy_above_hull_meV_per_atom": 385, "magnetic_order": "none"}, "notes_on_the_results": {"notes": ["What a shell has below the lowest energy that is counted, as in the 2s bands of N, O and F, is left out, so its count can be short. That limit may run through a band here, so the marks and centres of C 2p and H 1s may depend on it."]}, "run_times": {"this_property": ["Our DFT code, r²SCAN+rVV10 single point with density of states (78 atoms, 36 k-points, 315-point k-mesh for the density of states): 7.3 min on 16 vCPUs (Intel Xeon)."]}}